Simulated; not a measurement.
{"guest": "Hf", "face": "ZrSi₂(021)", "about": "Hf in place of Zr, from the face inwards. That bears on whether it gathers at the face of a growing film of ZrSi2, or is buried in it. The face was cut from the crystal with a = 3.70, b = 14.79, c = 3.67 Å, with Si outermost.", "method": "Plane-wave PAW DFT in VASP 6.6.1, with its usual datasets at 450 eV. rev-vdW-DF2 made the structures, from the proposals of the learned potential PET-MAD. RPBE, BEEF-vdW and r²SCAN+rVV10 are single points on those, with all lengths scaled to each one's own lattice. The face is an ideal one, in a small cell with no other defect, and energies are electronic unless they say otherwise. The slab is Zr16Si32, 12.2 Å thick with its lowest 16 atoms held, in a cell of 0.61 nm² by 25.7 Å. Its k-mesh is 3×3 for structures and 4×5 shifted for energies, which are extrapolated from a Gaussian smearing of 0.2 eV, and have a dipole correction. The slab's runs have no spin, and each state was tested for a magnet from one start in rev-vdW-DF2. Against rev-vdW-DF2's, lengths are +0.7% in RPBE, +0.0% in BEEF-vdW, -0.2% in r²SCAN+rVV10. The guest is counted from solid Hf, and the atom that it replaces from solid Zr, which needn't be in equilibrium with this compound.", "search": "One Zr atom was replaced in each of 3 of its planes. At each site, PET-MAD relaxed 32 starts up to 1.5 Å off the site, and DFT the lowest one or two that stayed within 2.4 Å of it and left the other atoms on theirs. Any structure in which whole planes of the film had slid was set aside, even if lower, since these values are for the unfaulted film. The guest may be lower between the atoms, on top of the face, or where a neighbour has filled the site, none of which is sought here, and nor is any barrier.", "known_errors": ["Our check against measurements, mostly quoted ones, had only lone atoms in pure metals, with no halogen and only two on a lattice site. It added the interstitials' zero-point energies. For the deepest H's energy against the enthalpy of solution in the bulk, in 14 cases (H), rev-vdW-DF2 was off by a mean 0.11 eV (24% of their mean size), and by 21% in the changes between them, which met our mark. The first figure is 42% in RPBE, 52% in BEEF-vdW and 23% in r²SCAN+rVV10. For the face's state against the deepest, beside the enthalpy of segregation, in 15 cases (C, S, Si and H), rev-vdW-DF2 was off by a mean 0.29 eV (23% of their mean size), and by 56% in the changes between them, which missed our mark. The first figure is 25% in RPBE, 25% in BEEF-vdW and 30% in r²SCAN+rVV10. Those on a lattice site were off by 0.70 eV (50%) and 0.75 eV (79%), against measurements that we had marked beforehand as weak.", "In random samples, the differences between a case's states and tops moved by a mean 0.01 eV (1% of their mean size) and at most 0.10 eV, in 174 cases, with two more k-points each way in rev-vdW-DF2. Lone atoms' formation energies then moved by a mean 0.01 eV (1% of their mean size) and at most 0.14 eV, in 171 cases. The Bader charges' grid wasn't tested.", "Our DFT code, a second code with its own datasets, differed on the energies between states and tops by a mean 0.02 eV (1% of their mean size) and at most 0.14 eV, in 122 cases, and in r²SCAN+rVV10 by a mean 0.02 eV (1% of their mean size) and at most 0.15 eV, in 122 cases. It didn't repeat the formation energies.", "On lattice sites, a larger slab moved those differences in rev-vdW-DF2 by a mean 0.11 eV (13% of their mean size) and at most 0.53 eV, in 18 cases, and the formation energies by a mean 0.09 eV (5% of their mean size) and at most 0.59 eV, in 20 cases.", "Between the atoms, a larger slab moved those differences in rev-vdW-DF2 by a mean 0.08 eV (4% of their mean size) and at most 0.37 eV, in 9 cases, and the formation energies by a mean 0.05 eV (4% of their mean size) and at most 0.20 eV, in 9 cases.", "With three times the starts, on the same potential, 1 of 119 states and 1 of 15 tops were new or over 0.05 eV lower."], "sites": [{"site_under_the_outermost_atoms_Å": 1.1, "the_guest_lies": "in the site", "formation_energy_eV": {"rev-vdW-DF2": 0.27, "RPBE": 0.25, "BEEF-vdW": 0.26, "r²SCAN+rVV10": 0.27, "range": "0.02 eV, 8% of their mean size", "signs": "agree"}, "energy_over_that_at_4.6_Å_eV": {"rev-vdW-DF2": -0.01, "RPBE": -0.02, "BEEF-vdW": -0.01, "r²SCAN+rVV10": 0.0, "range": "0.02 eV, of values near zero", "signs": "too near zero to tell"}, "in_rev-vdW-DF2": {"move_off_the_site_Å": 0.03, "height_over_the_clean_face's_outermost_atoms_Å": -1.12, "nearest_neighbours_Å": {"Si": [2.72, 2.72, 2.74, 2.77, 2.78, 2.78, 2.81, 2.81]}, "bader_charge_e": 1.33, "largest_move_of_a_film_atom_Å": 0.04, "it_and_its_neighbours_Å": "Hf 0.00 0.00 -1.12; Si 1.94 -1.46 -2.34; Si 1.14 2.15 -2.34; Si -2.58 -0.58 -0.40; Si -1.08 -0.24 -3.66; Si 2.12 -1.39 0.00; Si 1.33 2.17 0.00; Si -1.51 -2.23 -1.93; Si -2.31 1.37 -1.93"}}, {"site_under_the_outermost_atoms_Å": 4.3, "the_guest_lies": "in the site", "formation_energy_eV": {"rev-vdW-DF2": 0.29, "RPBE": 0.28, "BEEF-vdW": 0.27, "r²SCAN+rVV10": 0.28, "range": "0.02 eV, 7% of their mean size", "signs": "agree"}, "energy_over_that_at_4.6_Å_eV": {"rev-vdW-DF2": 0.01, "RPBE": 0.01, "BEEF-vdW": 0.01, "r²SCAN+rVV10": 0.01, "range": "0.00 eV, of values near zero", "signs": "too near zero to tell"}, "in_rev-vdW-DF2": {"move_off_the_site_Å": 0.01, "height_over_the_clean_face's_outermost_atoms_Å": -4.34, "nearest_neighbours_Å": {"Si": [2.7, 2.71, 2.71, 2.71, 2.81, 2.82, 2.83, 2.83, 3.05, 3.05]}, "bader_charge_e": 1.29, "largest_move_of_a_film_atom_Å": 0.02, "it_and_its_neighbours_Å": "Hf 0.00 0.00 -4.34; Si 1.08 2.13 -5.60; Si 1.89 -1.47 -5.60; Si -0.46 1.78 -2.35; Si 0.34 -1.81 -2.35; Si -2.66 -0.60 -3.66; Si -2.27 1.38 -5.28; Si -1.07 -0.24 -6.94; Si -1.47 -2.22 -5.28; Si 2.52 -1.32 -3.24; Si 1.72 2.28 -3.24"}}, {"site_under_the_outermost_atoms_Å": 4.6, "the_guest_lies": "in the site", "formation_energy_eV": {"rev-vdW-DF2": 0.28, "RPBE": 0.27, "BEEF-vdW": 0.26, "r²SCAN+rVV10": 0.27, "range": "0.02 eV, 7% of their mean size", "signs": "agree"}, "in_rev-vdW-DF2": {"move_off_the_site_Å": 0.0, "height_over_the_clean_face's_outermost_atoms_Å": -4.63, "nearest_neighbours_Å": {"Si": [2.7, 2.7, 2.71, 2.71, 2.79, 2.82, 2.82, 2.89, 2.94, 2.94]}, "bader_charge_e": 1.28, "largest_move_of_a_film_atom_Å": 0.02, "it_and_its_neighbours_Å": "Hf 0.00 0.00 -4.63; Si -0.29 1.82 -6.61; Si 0.51 -1.78 -6.61; Si -0.99 -2.11 -3.24; Si -1.79 1.49 -3.24; Si 2.65 0.59 -5.29; Si 2.26 -1.38 -3.67; Si 1.46 2.21 -3.67; Si 1.02 0.23 -1.94; Si -2.42 1.34 -5.60; Si -1.62 -2.25 -5.60"}}], "run_times": ["rev-vdW-DF2 single points on a crystal at several volumes in VASP, 3 runs (2 to 6 atoms): 280 to 877 s each on 16 vCPUs (AMD EPYC, Intel Xeon).", "RPBE single points on a crystal at several volumes in VASP, 3 runs (2 to 6 atoms): 37 to 248 s each on 16 vCPUs (AMD EPYC, Intel Xeon).", "BEEF-vdW single points on a crystal at several volumes in VASP, 3 runs (2 to 6 atoms): 356 to 932 s each on 16 vCPUs (AMD EPYC, Intel Xeon).", "r²SCAN+rVV10 single points on a crystal at several volumes in VASP, 3 runs (2 to 6 atoms): 272 to 2,069 s each on 16 vCPUs (AMD EPYC, Intel Xeon).", "a search with the learned potential PET-MAD, 4 runs (48 atoms): 36 to 56 s each on 16 vCPUs (AMD EPYC).", "rev-vdW-DF2 relaxation of a slab in VASP, with the learned potential PET-MAD choosing the steps, 5 runs (48 atoms): 374 to 615 s each on 16 vCPUs (AMD EPYC, Intel Xeon).", "rev-vdW-DF2 single point on a slab in VASP, with Bader's charges by critic2, 4 runs (48 atoms): 431 to 583 s each on 16 vCPUs (AMD EPYC, Intel Xeon).", "RPBE, BEEF-vdW and r²SCAN+rVV10 single points on a slab in VASP, 4 runs (48 atoms): 1,363 to 3,379 s each on 16 vCPUs (AMD EPYC).", "rev-vdW-DF2 test for spin in VASP, 4 runs (48 atoms): 890 to 1,232 s each on 16 vCPUs (AMD EPYC)."]}